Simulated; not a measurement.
{"formula": "RhPd14Sn", "space_group": "Amm2", "property": "relaxed structure and formation energy", "method": {"name": "r²SCAN", "program": "dft", "known_error": "On alloys and other crystals with few anions or none in our tests, it missed measured formation enthalpies by 0.05 eV per atom and volumes by 1.5% on average. Its competing phases and elements may have used any of our builds. Put on one zero, their energies agreed within 0.13 meV per atom in nine of ten, but about one magnetic run in fifty ended in another state."}, "notes": ["A learned potential took the relaxation's first steps, and DFT finished it. No distortion of lower symmetry was looked for, except any that an order of spins or orbitals brings, so the crystal may be unstable against one.", "The values with spin–orbit coupling rest on a further run, with no atom moved and the spins started along c. All the others leave it out.", "The hull is built from a list of measured and predicted phases of these elements, in the same method. Most of those were relaxed by a learned potential and then loosely by DFT, which in a few left the potential's cell as it was.", "In our tests the cohesive energies of 22 transition metals missed by 0.4 eV per atom on average, and a compound carries its elements' errors in proportion.", "The states at the Fermi level are averaged over about 0.1 eV.", "A label such as Pd1 counts that element's sites, in the structure's order.", "The formation energy is relative to fcc Rh, fcc Pd (ferromagnetic in r²SCAN, unlike the real metal; the moments lower that metal by about 10 meV per Pd atom) and grey Sn.", "Our list of phases has no other structure of this formula, so none was compared.", "r²SCAN puts grey tin, the reference for Sn, about 0.1 eV per atom too far below white tin, the metal (against the real difference in Mehl et al., arXiv:2010.07168). So a metal's formation energy can be about 0.1 eV too high for each Sn atom, as our fit to measured intermetallics also finds, with a wide scatter. That changes its energy above the hull only where elemental Sn is a competing phase.", "The magnetic orders were compared without spin–orbit coupling, which is strong on Rh, and can change which is lowest.", "r²SCAN can give a metal moments that are too large, or that the real one lacks, and can choose the wrong order."], "values": {"formation_energy_eV_per_atom": -0.094, "energy_above_hull_meV_per_atom": 43, "cohesive_energy_eV_per_atom": 4.23, "band_gap_eV": 0.0, "states_at_fermi_level_per_eV_per_atom": 1.19, "unenhanced_sommerfeld_coefficient_mJ_per_K2_per_mol_of_atoms": 2.8, "density_g_per_cm3": 11.71, "volume_Å3_per_atom": 15.17, "magnetic_order": "ferromagnetic", "kind_of_order_is_decided_in_this_method": true, "net_moment_μB_per_formula_unit": 4.71, "formation_energy_with_spin_orbit_eV_per_atom": -0.093, "band_gap_with_spin_orbit_eV": 0.0, "states_at_fermi_level_with_spin_orbit_per_eV_per_atom": 1.23, "dimensions_of_bonding": 3, "is_polar": true, "nearest_neighbours_Å": {"Pd–Pd": 2.76, "Pd–Sn": 2.76, "Rh–Pd": 2.76}, "neighbours": {"Rh": "10 Pd (2 at 2.76, 6 at 2.77 and 2 at 2.80 Å) and 2 Sn at 2.78 Å [anticuboctahedron]", "Pd1, Pd2 and Pd6": "12 Pd at 2.77 to 2.80 Å [anticuboctahedron]", "Pd3": "11 Pd at 2.76 to 2.79 Å and 1 Rh at 2.77 Å [cuboctahedron]", "Pd4": "11 Pd (2 at 2.77, 7 at 2.78 and 2 at 2.79 Å) and 1 Sn at 2.79 Å [cuboctahedron]", "Pd5": "2 Rh at 2.76 and 2.80 Å, 2 Sn at 2.76 and 2.79 Å and 8 Pd (3 at 2.77, 3 at 2.78 and 2 at 2.79 Å) [anticuboctahedron]", "Pd7": "10 Pd at 2.76 to 2.80 Å, 1 Rh at 2.77 Å and 1 Sn at 2.77 Å [cuboctahedron]", "Sn": "10 Pd (2 at 2.76, 4 at 2.77 and 4 at 2.79 Å) and 2 Rh at 2.78 Å [anticuboctahedron]"}, "lowest_mixture_of_other_formulas": [{"formula": "Pd13Sn2", "space_group": "P-1", "share_of_atoms": 0.469, "formation_energy_eV_per_atom": -0.291, "structure_is_from": "OQMD"}, {"formula": "Pd", "share_of_atoms": 0.469}, {"formula": "Rh", "share_of_atoms": 0.062}], "energy_above_that_mixture_meV_per_atom": 43}, "structure": {"cell": {"a": 9.091, "b": 5.551, "c": 9.617}, "sites": [["Rh", "2a", 0, 0, 0], ["Pd", "2b", 0.5, 0, 0.1663], ["Pd", "2b", 0.5, 0, 0.6669], ["Pd", "4c", 0.2495, 0, 0.8351], ["Pd", "4c", 0.2514, 0, 0.3341], ["Pd", "4d", 0, 0.2493, 0.7522], ["Pd", "4e", 0.5, 0.2498, 0.9166], ["Pd", "8f", 0.2484, 0.2489, 0.0837], ["Sn", "2a", 0, 0, 0.5005]], "relaxed_in": "r²SCAN", "before_relaxation": {"source": "a calculated one from the Alexandria database", "space_group": "Amm2", "cell": {"a": 9.174, "b": 5.609, "c": 9.676}, "sites": [["Rh", "2a", 0, 0, 0], ["Pd", "2b", 0.5, 0, 0.1656], ["Pd", "2b", 0.5, 0, 0.6663], ["Pd", "4c", 0.2495, 0, 0.835], ["Pd", "4c", 0.2513, 0, 0.334], ["Pd", "4d", 0, 0.2496, 0.752], ["Pd", "4e", 0.5, 0.2498, 0.9159], ["Pd", "8f", 0.2489, 0.2488, 0.0837], ["Sn", "2a", 0, 0, 0.5007]]}}, "run_times": {"relaxation_and_ground_state": ["The learned potential PET-MAD, first guess at the structure, which DFT may not use (16 atoms): 12 s on 4 vCPUs (Intel Xeon).", "r²SCAN single point, 2 runs (16 atoms): 42 s (128 k-points, light settings) and 46 s (48 k-points, spin-polarised) on 4 vCPUs (Intel Xeon).", "r²SCAN single point, 18 runs (spin-polarised): from 13 s (16 atoms, 128 k-points, light settings) to 2.4 min (32 atoms, 480 k-points) on 16 vCPUs, summing to 19 min.", "r²SCAN relaxation, 2 runs (spin-polarised, 4 steps): 22 s (16 atoms, 180 k-points) and 11 min (32 atoms, 480 k-points) on 16 vCPUs.", "r²SCAN single point (16 atoms, 128 k-points, spin-polarised, light settings): 67 s on 16 vCPUs (Intel Xeon).", "r²SCAN single point with band energies (16 atoms, 960 k-points, bands at 188 k-points, spin-polarised): 3.0 min on 16 vCPUs (Intel Xeon).", "r²SCAN single point with density of states (16 atoms, 108 k-points, 864-point k-mesh for the density of states, spin-polarised): 1.7 min on 16 vCPUs (Intel Xeon).", "r²SCAN+SOC single point with density of states (16 atoms, 108 k-points, 864-point k-mesh for the density of states): 2.8 min on 16 vCPUs (Intel Xeon).", "Together these used 11 vCPU-hours."]}}